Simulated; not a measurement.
{"formula": "C14H12CuN4O4", "space_group": "P2_1/c", "property": "effective masses", "method": {"name": "r²SCAN+rVV10 without spin–orbit coupling or phonons, as the bare bands' conductivity masses, averaged over each edge's carriers at 300 K", "program": "The DFT code and BoltzTraP2 26.3.1"}, "notes": ["A carrier's mass is the harmonic mean over directions.", "The distance to the next band is the least at one k-point, among the states within 0.1 eV of the edge.", "A density-of-states mass is that of one band with both spins which would hold as many carriers.", "The moments are held in their order, which a real crystal may have lost at 300 K. Another order, even of nearly the same energy, can halve or double a heavy mass.", "Values are capped at 50 mₑ. A heavier mass is only rough, and the interpolation's noise can make it far too light.", "Coordinates of k are in the reciprocal axes of the conventional cell.", "The remaining notes are on the crystal's structure and ground state.", "r²SCAN binds monovalent Cu in oxides too weakly against divalent Cu and the metal, by about 0.1 eV for each Cu atom in our test against measurement. So it makes Cu₂O unstable against CuO and Cu, though the real one is stable.", "Without a U, the gap in r²SCAN+rVV10 of a compound with moments on an open d shell can be several times too narrow.", "r²SCAN+rVV10 can choose the wrong magnetic order, or give one to a crystal that really has none."], "caution": "Some of these results are doubtful; see the notes after them.", "structure": {"cell": {"a": 8, "b": 10.231, "c": 8.489, "beta": 107.49}, "sites": [["Cu", "2a", 0, 0, 0], ["C", "4e", 0.0422, 0.2421, 0.9134], ["C", "4e", 0.2291, 0.5019, 0.2867], ["C", "4e", 0.3206, 0.0026, 0.4769], ["C", "4e", 0.3266, 0.6417, 0.4854], ["C", "4e", 0.384, 0.0369, 0.3478], ["C", "4e", 0.4346, 0.6502, 0.3883], ["C", "4e", 0.4365, 0.5329, 0.1286], ["O", "4e", 0.0525, 0.6457, 0.6567], ["O", "4e", 0.1402, 0.2436, 0.0575], ["N", "4e", 0.1997, 0.5489, 0.4212], ["N", "4e", 0.3696, 0.5618, 0.2615], ["H", "4e", 0.0321, 0.1717, 0.3327], ["H", "4e", 0.1596, 0.0769, 0.7097], ["H", "4e", 0.1808, -0.0004, 0.4579], ["H", "4e", 0.2947, 0.0652, 0.2294], ["H", "4e", 0.3301, 0.6944, 0.596], ["H", "4e", 0.451, 0.2092, 0.103]], "relaxed_in": "r²SCAN+rVV10", "starting_structure": "a measured one from the Crystallography Open Database"}, "values": {"electron_mass_mₑ": "over 50", "electron_masses_by_direction_mₑ": {"at 4° from [10−1]": 43, "at 8° from [101]": "over 50", "along b": "over 50"}, "electron_density_of_states_mass_mₑ": 15, "effective_density_of_conduction_states_at_300_K_per_cm3": 1.4e+21, "conduction_bottom_at": "zone-boundary point k = (0.5, 0, 0)", "distance_to_the_next_conduction_band_of_its_spin_eV": 0.0, "distance_to_the_conduction_bottom_of_the_other_spin_eV": 1.25, "hole_mass_mₑ": "over 50", "hole_masses_by_direction_mₑ": {"at 3° from [10−1]": 21, "along b": "over 50", "at 6° from [101]": "over 50"}, "hole_density_of_states_mass_mₑ": 13, "effective_density_of_valence_states_at_300_K_per_cm3": 1.1e+21, "valence_top_at": "Γ", "distance_to_the_next_valence_band_of_its_spin_eV": 0.0, "distance_to_the_valence_top_of_the_other_spin_eV": 0.62}, "ground_state": {"method": "r²SCAN+rVV10", "program": "dft", "energy_above_hull_meV_per_atom": 240, "magnetic_order": "ferromagnetic", "kind_of_order_is_decided_in_this_method": false}, "notes_on_the_results": {"notes": ["Electrons, whose edge lies at the zone-boundary point k = (0.5, 0, 0): 42.9 mₑ at 4° from [10−1], 510 at 8° from [101] and 750 along b, with a harmonic mean of 110. Their density-of-states mass, that of one band with both spins which would hold as many carriers as all their valleys do, is 14.6 mₑ. At the edge's own wavevector, the next band of its spin lies 0.02 eV higher. Among the states within 0.1 eV of the edge, that vertical distance falls to zero. The other spin's edge lies about 1.25 eV higher.", "Holes, whose edge lies at Γ: 20.8 mₑ at 3° from [10−1], 130 along b and 310 at 6° from [101], with a harmonic mean of 51. Their density-of-states mass, that of one band with both spins which would hold as many carriers as all their valleys do, is 12.8 mₑ. At the edge's own wavevector, the next band of its spin lies 0.03 eV lower. Among the states within 0.1 eV of the edge, that vertical distance falls to zero. The other spin's edge lies about 0.62 eV lower.", "The gap of these bands, 1.83 eV, is well under HSE06's, 3.93, but HSE06 can overstate the gaps of such compounds, so either may be the nearer.", "A check of the slopes at some points suggests that the interpolation makes the electrons about 8% too heavy.", "The remaining notes are on the crystal's structure and ground state.", "The magnetic order is undecided, since the lowest states are too close to rank with confidence."], "on_the_method": {"known_error": "We have no test on magnets or on bands as narrow as its electrons' and holes', whose masses depend strongly on the functional, and whose real carriers often hop as small polarons."}}, "run_times": {"this_property": ["r²SCAN+rVV10 single point with band energies, 4 runs (70 atoms, 60 k-points, spin-polarised): from 55 s (bands at 32 k-points) to 2.9 min (bands at 320 k-points) on 16 vCPUs (AMD EPYC), summing to 7.1 min.", "BoltzTraP2, band interpolation and Boltzmann transport (70 atoms, 4 bands, 54 irreducible k-points): 2 s on 4 vCPUs (AMD EPYC).", "Together these used 1.9 vCPU-hours."]}}